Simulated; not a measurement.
{"formula": "GeSb4Te7", "space_group": "P-3m1", "property": "Seebeck coefficient against doping and temperature", "of": {"carriers": "electrons"}, "method": {"name": "Boltzmann equation at a constant relaxation time, on HSE06's bands with spin–orbit coupling, as our own script fitted them to its levels and r²SCAN's", "program": "The DFT code and BoltzTraP2 26.3.1", "known_error": "In our tests on five undoped semimetals at 300 K, it had the wrong sign in two, and missed the measured coefficients by 8 to 79 μV/K, while it gave another, Fe₂VAl, a false gap of about 1 eV. In later tests with the DFT code on ScAs and WSi₂, whose bands overlap by over 1 eV, it had the right signs, and missed their small coefficients by up to 7 μV/K. In our tests on 16 doped crystals with gaps under 1 eV in r²SCAN, it missed 66 measured coefficients by 20 μV/K in the median, and nine in ten by under 70. Our checks add no k-points between the lines that a note describes, so a value can occasionally be off by several times what they show, above all where many bands cross near an edge, as in a supercell."}, "notes": ["The undoped values hang on the gap, and the coefficient above all on the assumption that electrons and holes have the same relaxation time.", "Each mass is that of one parabolic band with as many electrons and the same conductivity or Seebeck coefficient. Those are of the electrons alone, and count the undoped crystal's own among them.", "While one sign of carrier conducts, the coefficient depends on how the relaxation time changes with energy, and not on its length. The second set of values has scattering in proportion to the density of states, which in doped crystals missed measurements by more, nearly always falling short, and sometimes had the wrong sign.", "Doping only moves the Fermi level in the static crystal's bands, which is crude at 10²¹ per cm³. Phonon drag and polarons are left out, and whether the crystal can be so doped or so heated isn't calculated.", "The remaining notes are on the crystal's structure and ground state.", "Without spin–orbit coupling, a narrow gap in r²SCAN+rVV10 of a compound of Sb, Te, Hg or Tl can be too wide as well as too narrow.", "With spin–orbit coupling a gap in r²SCAN+rVV10 is usually too narrow, so it needn't be nearer the real one than the gap without."], "caution": "Some of these results are doubtful; see the notes after them.", "structure": {"cell": {"a": 4.27, "c": 24.055}, "sites": [["Ge", "1a", 0, 0, 0], ["Sb", "2d", "1/3", "2/3", 0.1528], ["Sb", "2d", "1/3", "2/3", 0.4176], ["Te", "1b", 0, 0, 0.5], ["Te", "2c", 0, 0, 0.2234], ["Te", "2d", "1/3", "2/3", 0.6533], ["Te", "2d", "1/3", "2/3", 0.9304]], "relaxed_in": "r²SCAN+rVV10", "starting_structure": "a calculated one from the Materials Project"}, "values": {"net_doping_per_cm3": [1e+18, 1e+19, 1e+20, 1e+21], "seebeck_coefficient_microvolt_per_K": {"300 K": [-224, -110, -54, null], "600 K": [-22, -189, -110, null], "900 K": [41, -69, -164, null]}, "seebeck_coefficient_with_scattering_by_density_of_states_microvolt_per_K": {"300 K": [-118, -16, -13, null], "600 K": [17, -47, -8, null], "900 K": [17, -3, -16, null]}, "seebeck_coefficient_by_axis_microvolt_per_K": {"a": {"300 K": [-224, -108, -53, null], "600 K": [-34, -188, -106, null], "900 K": [21, -82, -156, -88]}, "c": {"300 K": [-230, -198, -61, null], "600 K": [214, -215, null, null], "900 K": [null, null, null, null]}}, "conductivity_over_relaxation_time_1e18_per_ohm_m_s": {"300 K": [0.27, 1.7, 8.6, null], "600 K": [0.6, 1.3, 7.7, null], "900 K": [1.9, 2.0, 7.0, null]}, "conductivity_over_relaxation_time_by_axis_1e18_per_ohm_m_s": {"a": {"300 K": [0.4, 2.5, 12, null], "600 K": [0.85, 1.9, 11, null], "900 K": [2.5, 2.7, 9.7, 53]}, "c": {"300 K": [0.015, 0.11, 1.2, null], "600 K": [0.089, 0.14, null, null], "900 K": [null, null, null, null]}}, "undoped_seebeck_coefficient_microvolt_per_K": {"300 K": 19, "600 K": 47, "900 K": 55}, "undoped_seebeck_coefficient_with_scattering_by_density_of_states_microvolt_per_K": {"300 K": null, "600 K": 37, "900 K": 20}, "undoped_seebeck_coefficient_by_axis_microvolt_per_K": {"a": {"300 K": 14, "600 K": 32, "900 K": 34}, "c": {"300 K": 150, "600 K": 294, "900 K": null}}, "undoped_conductivity_over_relaxation_time_1e18_per_ohm_m_s": {"300 K": 0.074, "600 K": 0.59, "900 K": 1.9}, "undoped_conductivity_over_relaxation_time_by_axis_1e18_per_ohm_m_s": {"a": {"300 K": 0.11, "600 K": 0.84, "900 K": 2.5}, "c": {"300 K": 0.0069, "600 K": 0.1, "900 K": 0.55}}, "undoped_carriers_of_each_sign_per_cm3": {"300 K": 1.1e+17, "600 K": 1.9e+18, "900 K": 9.2e+18}, "fermi_level_above_the_conduction_band_bottom_eV": {"300 K": [0.0, 0.09, 0.23, null], "600 K": [-0.05, 0.04, 0.21, null], "900 K": [-0.05, -0.01, 0.17, 0.49]}, "conductivity_mass_in_electron_masses": {"300 K": [0.11, 0.17, 0.33, null], "600 K": [0.2, 0.23, 0.37, null], "900 K": [0.31, 0.32, 0.41, null]}, "seebeck_mass_in_electron_masses": {"300 K": [0.13, 0.19, 0.39, null], "600 K": [0.23, 0.27, 0.43, null], "900 K": [0.37, 0.39, 0.53, null]}, "highest_power_factor_over_relaxation_time_1e10_W_per_m_K2_s": {"300 K": 12, "600 K": null, "900 K": null}, "doping_at_that_power_factor_per_cm3": {"300 K": 7e+20, "600 K": null, "900 K": null}, "seebeck_coefficient_at_that_power_factor_microvolt_per_K": {"300 K": -56, "600 K": null, "900 K": null}, "with_a_coefficient_of_at_least_100_microvolt_per_K": {"highest_power_factor_over_relaxation_time_1e10_W_per_m_K2_s": {"300 K": 2.1, "600 K": null}, "doping_at_that_power_factor_per_cm3": {"300 K": 1e+19, "600 K": null}, "seebeck_coefficient_at_that_power_factor_microvolt_per_K": {"300 K": -100, "600 K": null}}, "gap_of_these_bands_eV": 0.1}, "ground_state": {"method": "r²SCAN+rVV10", "program": "dft", "energy_above_hull_meV_per_atom": 2, "magnetic_order": "none"}, "notes_on_the_results": {"notes": ["The bands are r²SCAN's, corrected by a fit to HSE06's own levels at 46 k-points. Near the edges the fit misses a point that is left out of it by about 20 meV, on average.", "The bands have a gap of 0.10 eV, against a gap of 0.02 eV in r²SCAN with spin–orbit coupling. A narrow gap or an overlap can change much with the method, and these results with it. HSE06 was made self-consistent on a thin k-mesh, which can widen a narrow gap by about 0.05 eV.", "The sums count the calculated bands' states within 1.2 eV of the band edges, with BoltzTraP2's limit on the Fermi function's argument (fd._FD_XMAX) set to 60. For the second set, our script finds the mean squared velocity at each energy in bins of 0.005 meV, on up to eight randomly shifted k-meshes.", "BoltzTraP2 interpolated the bands from 651 k-points that symmetry leaves distinct, and misses further points near the edges by about 2 meV. The crystal's lattice planes lie up to 24.1 Å apart, so each k-point near a band edge was put on a line of 16 across the zone, at right angles to those planes. As a check, the sums were repeated with lines of half as many, and with a Fourier series that is smoother from one line to the next, and on a coarser mesh of the interpolated bands, each time with other random shifts. That changes the given tables of Seebeck coefficients and conductivities by 5% or less, with a coefficient's size taken as at least 86 μV/K and at most 500. Any that it changes by over 5%, or doesn't give, is null, as is an axis's coefficient wherever its conductivity is. So is any mass or power factor that rests on one, or itself changes by over 10%, or whose best doping isn't settled.", "The undoped crystal's own electrons and holes change the coefficient by 10 μV/K or more up to 10¹⁸ per cm³ at 300 K, up to 10¹⁹ at 600 K and up to 10¹⁹ at 900 K, and the second set's often at heavier doping and lower temperature too. Those values, of which some even have their sign reversed, hang on the gap, and on giving electrons and holes the same relaxation time.", "A Seebeck coefficient is also null where the Fermi level would lie over 0.5 eV beyond the gap, which wasn't calculated.", "The values without an axis are for grains of all orientations side by side. It can conduct under 5% as well along c as it does at best, so the coefficient there is of little use, and a few carriers of the other sign can set it.", "The highest power factor is sought among the dopings of 10¹⁷ to 10²¹ per cm³ that give the coefficient the carriers' own sign, and leave the Fermi level within 0.5 eV of the gap. At 300 K it is still rising at one of those limits. At 300 K its coefficient is under 100 μV/K in size, so the carriers' own conduction of heat would leave a poor thermoelectric."]}, "run_times": {"this_property": ["r²SCAN single point, 2 runs (12 atoms): 7 s (27 k-points) and 13 s (144 k-points) on 4 vCPUs (AMD EPYC).", "r²SCAN single point with band energies, 2 runs (12 atoms, 144 k-points): 7 s (bands at 38 k-points) and 11 s (bands at 72 k-points) on 16 vCPUs (AMD EPYC).", "r²SCAN single point with band energies, 3 runs (12 atoms, 144 k-points): from 14 s (bands at 15 k-points) to 17 s (bands at 12 k-points) on 4 vCPUs (AMD EPYC), summing to 46 s.", "r²SCAN+SOC single point with band energies, 12 runs (12 atoms, 98 k-points): from 18 s (bands at 4 k-points) to 6.3 min (bands at 79 k-points) on 16 vCPUs, summing to 23 min.", "Gaussian-process model of a hybrid's correction to the bands, 4 runs: 1 to 2 s each on 4 vCPUs (AMD EPYC), summing to 6 s.", "HSE06+SOC single point with band energies, 7 runs (12 atoms, 16 k-points, bands at 6 k-points, light settings): 97 s to 1.9 min each on 32 vCPUs (AMD EPYC), summing to 12 min.", "BoltzTraP2, band interpolation and Boltzmann transport, 4 runs (12 atoms, 12 bands): from 37 s (331 irreducible k-points) to 76 s (651 irreducible k-points) on 4 vCPUs (AMD EPYC), summing to 4.0 min.", "Together these used 13 vCPU-hours."]}}